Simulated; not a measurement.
{"formula": "NaPbCl3", "space_group": "Cmcm", "property": "refractive index and optical absorption", "method": {"name": "r²SCAN+rVV10 by independent particles, moved to HSE06's gap, without excitons, local fields, phonons or spin–orbit coupling", "program": "dft", "known_error": "In our tests on 54 crystals with direct gaps over 1.2 eV, it missed the refractive index measured below the gap by 3% on average, while Abbe numbers were about a quarter too high, and absorption near the edge was often only half the measured."}, "notes": ["If p, d or f levels of Pb form a band edge, spin–orbit coupling mixes them, which can brighten a weak or forbidden transition, though not one that parity forbids, and can shrink the spread between polarisations.", "The onsets share the error of HSE06's gap. In our tests on 56 compounds of Tl, Pb or Bi, HSE06 without spin–orbit coupling missed the measured gap by 0.5 eV on average, and was usually too wide.", "If this is a halide perovskite, its gap with the coupling is far too narrow: in our tests by 0.5 eV with germanium, and in static cubic cells by 1.1 to 2.1 with tin and 1.5 with lead.", "Coordinates of k are in the reciprocal axes of the conventional cell.", "The remaining notes are on the crystal's structure and ground state.", "Without spin–orbit coupling, the gap in r²SCAN+rVV10 of a halide of Tl or Pb is typically about 10% too narrow.", "With spin–orbit coupling a gap in r²SCAN+rVV10 is usually too narrow, so it needn't be nearer the real one than the gap without."], "caution": "Some of these results are doubtful; see the notes after them.", "values": {"refractive_index_at_long_wavelengths": 1.93, "electronic_permittivity": 3.72, "refractive_index_at_589_nm": 1.99, "refractive_index_at_589_nm_by_polarisation": {"along a": 1.98, "along b": 2.0, "along c": 1.97}, "birefringence_at_long_wavelengths": 0.03, "birefringence_at_589_nm": 0.03, "abbe_number": 23, "onset_of_direct_absorption_at_1_per_μm_eV": 4.62, "onset_above_band_gap_eV": 0.38, "onset_of_direct_absorption_at_10_per_μm_eV": 4.85, "direct_absorption_at_589_nm_per_μm": 0, "efficiency_of_an_ideal_solar_cell_0.5_μm_thick_by_direct_absorption_percent": 0.0}, "structure": {"cell": {"a": 3.977, "b": 13.067, "c": 10.241}, "sites": [["Na", "4c", 0, 0.2482, 0.25], ["Pb", "4a", 0, 0, 0], ["Cl", "4c", 0, 0.8988, 0.25], ["Cl", "8f", 0, 0.3525, 0.5768]], "relaxed_in": "r²SCAN+rVV10", "starting_structure": "a guess, made by putting other elements into another crystal's structure, and relaxing or resizing it with learned potentials"}, "ground_state": {"method": "r²SCAN+rVV10", "program": "dft", "energy_above_hull_meV_per_atom": 70, "magnetic_order": "none"}, "notes_on_the_results": {"notes": ["Every transition is moved up by 0.54 eV, which makes the least direct gap 4.53 eV, as in HSE06. The band gap in HSE06 is 4.24 eV, and without phonons nothing is absorbed between the two.", "The transition across r²SCAN+rVV10's least direct gap, at the zone-boundary point k = (0, 1, 0), is weak: its Kane energy 2|p|²/m is 0.57 eV, as a mean over polarisations (0.00 along a, 0.00 along b and 1.7 along c). The first transition at that point whose mean Kane energy is 1 eV or more lies 0.14 eV higher.", "Some polarisation reaches 1 per μm at 4.55 eV, and at 4.89 eV all of them do, a spread of 0.33 eV. By axis, it is first reached at 4.89 eV along a, 4.69 eV along b and 4.55 eV along c.", "Up to 12 eV, the mean ε₂, smoothed by 0.1 eV, has a peak of 8.3 at 6.5 eV.", "Spin–orbit coupling, which is left out, narrows the least direct gap by 0.68 eV, and may move the onsets by as much.", "The remaining notes are on the crystal's structure and ground state.", "Another structure of this formula, one from OQMD in space group R3c, lies 28 meV per atom below the crystal."]}, "run_times": {"this_property": ["HSE06 single point with band energies (10 atoms, 24 k-points, bands at 3 k-points): 17 s on 16 vCPUs (Intel Xeon).", "r²SCAN+rVV10 single point with independent-particle optics (10 atoms, 80 k-points, 40-point k-mesh for the optics, 93 bands, k·p interpolation between the k-points): 60 s on 4 vCPUs (Intel Xeon).", "r²SCAN+rVV10 single point with independent-particle optics (10 atoms, 80 k-points, 1 k-point for the optics, 25 empty bands): 28 s on 4 vCPUs (Intel Xeon).", "Together these used 10 vCPU-minutes."]}}